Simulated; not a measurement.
{"formula": "LiInP2O7", "space_group": "P2_1", "property": "Seebeck coefficient against doping and temperature", "of": {"carriers": "holes"}, "method": {"name": "Boltzmann equation at a constant relaxation time, on r²SCAN's bands with spin–orbit coupling", "program": "The DFT code and BoltzTraP2 26.3.1", "known_error": "In our only tests with gaps over 1 eV in r²SCAN, on three oxides and TiCoSb, whose gaps reach 2.2 eV, it fell short of all 14 measured coefficients, typically by a third. Our checks add no k-points between the lines that a note describes, so a value can occasionally be off by several times what they show, above all where many bands cross near an edge, as in a supercell."}, "notes": ["Each mass is that of one parabolic band with as many holes and the same conductivity or Seebeck coefficient.", "The values without an axis are for grains of all orientations side by side. In so low a symmetry the axes are the conductivity's principal ones, which are found anew at each doping and temperature.", "While one sign of carrier conducts, the coefficient depends on how the relaxation time changes with energy, and not on its length. The second set of values has scattering in proportion to the density of states, which in doped crystals missed measurements by more, nearly always falling short, and sometimes had the wrong sign.", "Doping only moves the Fermi level in the static crystal's bands, which is crude at 10²¹ per cm³. Phonon drag and polarons are left out, and whether the crystal can be so doped or so heated isn't calculated.", "The remaining notes are on the crystal's structure and ground state.", "The gap in r²SCAN is typically 20 to 30% too narrow, by our tests."], "caution": "Some of these results are doubtful; see the notes after them.", "values": {"net_doping_per_cm3": [1e+18, 1e+19, 1e+20, 1e+21], "seebeck_coefficient_microvolt_per_K": {"300 K": [769, 571, 373, 174], "600 K": [812, 614, 415, 214], "900 K": [848, 650, 451, 253]}, "seebeck_coefficient_with_scattering_by_density_of_states_microvolt_per_K": {"300 K": [726, 528, 330, 132], "600 K": [796, 597, 399, 201], "900 K": [854, 656, 458, 263]}, "seebeck_coefficient_by_axis_microvolt_per_K": {"best conducting": {"300 K": [772, 574, 376, 179], "600 K": [816, 618, 419, 219], "900 K": [855, 656, 458, 260]}, "second": {"300 K": [759, 560, 362, 161], "600 K": [796, 597, 399, 196], "900 K": [822, 623, 424, 224]}, "third": {"300 K": [null, null, null, null], "600 K": [null, null, null, null], "900 K": [null, null, null, null]}}, "conductivity_over_relaxation_time_1e18_per_ohm_m_s": {"300 K": [0.0025, 0.025, 0.25, 2.2], "600 K": [0.0013, 0.013, 0.13, 1.1], "900 K": [0.00087, 0.0087, 0.087, 0.81]}, "conductivity_over_relaxation_time_by_axis_1e18_per_ohm_m_s": {"best conducting": {"300 K": [0.004, 0.04, 0.4, 3.5], "600 K": [0.0021, 0.021, 0.21, 1.9], "900 K": [0.0015, 0.015, 0.14, 1.4]}, "second": {"300 K": [0.0025, 0.025, 0.25, 2.1], "600 K": [0.0011, 0.011, 0.11, 1.0], "900 K": [0.00071, 0.0071, 0.071, 0.65]}, "third": {"300 K": [null, null, null, null], "600 K": [null, null, null, null], "900 K": [null, null, null, null]}}, "fermi_level_below_the_valence_band_top_eV": {"300 K": [-0.18, -0.12, -0.06, 0.0], "600 K": [-0.42, -0.3, -0.18, -0.06], "900 K": [-0.67, -0.49, -0.31, -0.13]}, "conductivity_mass_in_electron_masses": {"300 K": [11, 11, 11, 13], "600 K": [22, 22, 22, 25], "900 K": [32, 32, 33, 35]}, "seebeck_mass_in_electron_masses": {"300 K": [8.5, 8.5, 8.4, 7.7], "600 K": [5.9, 5.9, 5.8, 5.4], "900 K": [5.2, 5.2, 5.2, 5.0]}, "highest_power_factor_over_relaxation_time_1e10_W_per_m_K2_s": {"300 K": 6.8, "600 K": 5.3, "900 K": 5.2}, "doping_at_that_power_factor_per_cm3": {"300 K": 8e+20, "600 K": 1e+21, "900 K": 1e+21}, "seebeck_coefficient_at_that_power_factor_microvolt_per_K": {"300 K": 194, "600 K": 214, "900 K": 253}, "gap_of_these_bands_eV": 5.02}, "structure": {"cell": {"a": 4.915, "b": 8.461, "c": 7.098, "beta": 109.65}, "sites": [["Li", "2a", 0.1883, 0, 0.1676], ["In", "2a", 0.2165, 0.3579, 0.2326], ["P", "2a", 0.2012, 0.0706, 0.5776], ["P", "2a", 0.4039, 0.6771, 0.0314], ["O", "2a", 0.0682, 0.5444, 0.3697], ["O", "2a", 0.1377, 0.1524, 0.3766], ["O", "2a", 0.2101, 0.8226, 0.9934], ["O", "2a", 0.2336, 0.5234, 0.0047], ["O", "2a", 0.3658, 0.9183, 0.5802], ["O", "2a", 0.3915, 0.1751, 0.0885], ["O", "2a", 0.4051, 0.1939, 0.7365]], "relaxed_in": "r²SCAN", "starting_structure": "a calculated one from the Materials Project"}, "ground_state": {"method": "r²SCAN", "program": "dft", "energy_above_hull_meV_per_atom": 0, "magnetic_order": "none"}, "notes_on_the_results": {"notes": ["The holes are so heavy that they may hop rather than move in bands, which the calculation assumes.", "The bands have a gap of 5.02 eV, against a gap of 5.02 eV without spin–orbit coupling.", "Within 0.3 eV of their top, the valence bands have maxima at the zone-boundary point k = (0, 0, 0.5) (one valley), at the zone-boundary point k = (0.5, 0, 0) (one valley, 0.01 eV lower), at the zone-boundary point k = (0, 0.5, 0.5) (one valley, 0.02 eV lower), at the zone-boundary point k = (0.5, 0.5, 0) (one valley, 0.07 eV lower) and further off at other points. Here k is in the reciprocal axes of the conventional cell. Valleys with a barrier of under 15 meV between them count as one. Where two bands cross, the interpolation can make the crossing look like a valley.", "The sums count the calculated bands' states within 1.2 eV of the band edges, with BoltzTraP2's limit on the Fermi function's argument (fd._FD_XMAX) set to 60. For the second set, our script finds the mean squared velocity at each energy in bins of 0.005 meV, on up to eight randomly shifted k-meshes.", "BoltzTraP2 interpolated the bands from 450 k-points that symmetry leaves distinct, and misses further points near the edges by about 1 meV. The crystal's lattice planes lie up to 8.5 Å apart, so each k-point near a band edge was put on a line of 12 across the zone, at right angles to those planes. As a check, the sums were repeated with lines of half as many, and with a Fourier series that is smoother from one line to the next, each time with other random shifts. That changes the given tables of Seebeck coefficients and conductivities by 2% or less, with a coefficient's size taken as at least 86 μV/K and at most 500. Any that it changes by over 5%, or doesn't give, is null, as is an axis's coefficient wherever its conductivity is. So is any mass or power factor that rests on one, or itself changes by over 10%, or whose best doping isn't settled.", "The highest power factor is sought among the dopings of 10¹⁷ to 10²¹ per cm³ that give the coefficient the carriers' own sign, and leave the Fermi level within 0.5 eV of the gap. At 600 and 900 K it is still rising at one of those limits."]}, "run_times": {"this_property": ["r²SCAN+SOC single point with band energies, 3 runs (22 atoms, 40 k-points): from 66 s (bands at 41 k-points) to 1.7 min (bands at 81 k-points) on 16 vCPUs (Intel Xeon), summing to 3.9 min.", "r²SCAN+SOC single point with band energies, 2 runs (22 atoms, 40 k-points, bands at 161 k-points): 87 s to 2.6 min each on 16 vCPUs (Intel Xeon).", "BoltzTraP2, band interpolation and Boltzmann transport, 3 runs (22 atoms, 26 bands): from 32 s to 34 s (both of those: 450 irreducible k-points) on 4 vCPUs (AMD EPYC), summing to 99 s.", "BoltzTraP2, band interpolation and search for valleys (22 atoms, 26 bands, 134 irreducible k-points): 2 s on 4 vCPUs (AMD EPYC).", "Together these used 2.2 vCPU-hours."]}}